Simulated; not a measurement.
{"formula": "Mg5Rh4Au", "space_group": "P4/mmm", "property": "orbital make-up of the electronic states", "method": {"name": "r²SCAN, with Löwdin's projections of the states", "program": "our DFT code", "known_error": "In our tests on 61 crystals, our DFT code and VASP agreed within 0.05 eV on a centre and 1 point on a share nine times in ten, but another choice of orbitals often changes a share by 10 to 60% of itself, and typically moves a centre by 0.1 eV, or by 0.3 for an early metal's d and 0.7 for a metal's p."}, "notes": ["Our DFT code projects the states on free atoms' orbitals, made orthogonal by Löwdin's method, and our own script averages over energy, so counts and shares are approximate.", "A shell's centre is the mean energy of the middle 80% of its filled states, over all its element's atoms, and its marks are the means around their 10% and 90% points. Its count includes its share of the bonds, so a formally empty shell has one too.", "Energies are from the Fermi level, and states are counted down to −12 eV. A shell may have gaps between its marks, so its centre is a mean and needn't be a level. Weight in a distant band can pull a mark far out, and the centre too.", "Densities of states are of both spins, and are converged to about 5%, except beside narrow peaks and in dips. Those at the Fermi level are averaged over about 0.1 eV, so beside a steep edge they take in its tail.", "These states are calculated without spin–orbit coupling, which would split Au 5d."], "caution": "Some of these results are doubtful; see the notes after them.", "structure": {"cell": {"a": 3.143, "c": 15.406}, "sites": [["Mg", "1a", 0, 0, 0], ["Mg", "2g", 0, 0, 0.1961], ["Mg", "2g", 0, 0, 0.3891], ["Rh", "2h", 0.5, 0.5, 0.0984], ["Rh", "2h", 0.5, 0.5, 0.2963], ["Au", "1d", 0.5, 0.5, 0.5]], "relaxed_in": "r²SCAN", "starting_structure": "a calculated one from the Alexandria database"}, "values": {"filled_shells": {"Rh 4d": {"electrons_per_atom": 8.9, "centre_eV": -1.78, "lower_mark_eV": -3.3, "upper_mark_eV": -0.6}, "Au 5d": {"electrons_per_atom": 9.8, "centre_eV": -5.13, "lower_mark_eV": -6.1, "upper_mark_eV": -3.7}}, "states_at_the_fermi_level_per_eV_per_atom": 0.38, "mean_states_per_eV_per_atom_in_ranges_from_the_fermi_level": {"−1.5 to 0 eV": 1.21, "−0.3 to 0 eV": 0.46, "0 to 0.3 eV": 0.35, "0 to 1.5 eV": 0.27}, "shares_at_the_fermi_level_percent": {"Rh 4d": 55, "Au 5d": 1, "the rest": 44}, "states_at_the_fermi_level_per_eV_per_atom_of_its_element": {"Rh 4d": 0.52, "Au 5d": 0.036}}, "ground_state": {"method": "r²SCAN", "program": "our DFT code", "energy_above_hull_meV_per_atom": 15, "magnetic_order": "none"}, "notes_on_the_results": {"notes": ["Within 1.5 eV of the Fermi level the density of states, per eV and atom and averaged over about 0.1 eV, is highest (1.71) at −0.85 eV. It stays above half of that from −1.68 to −0.33 eV, which reaches beyond those 1.5 eV. Within 1.5 eV of the Fermi level it is lowest (0.18) at +0.85 eV.", "The rest of the states lies in shells that aren't named, such as most elements' outer s, or in no orbital, as between the atoms. At the Fermi level it is so large that the named shells are a poor description. Most metals' empty p shells aren't projected on, so their neighbours' counts and shares take in part of that weight."]}, "run_times": {"this_property": ["Our DFT code, r²SCAN single point with density of states (10 atoms, 363 k-points, 2,205-point k-mesh for the density of states): 15 s on 16 vCPUs (AMD EPYC)."]}}